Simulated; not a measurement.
{"formula": "TlSbS2", "space_group": "P-1", "property": "relaxed structure and ground state", "method": {"name": "r²SCANh", "program": "dft", "in_general": "The crystal is relaxed with density functional theory in a plane-wave PAW code, using r²SCANh, a hybrid of r²SCAN with a tenth of exact exchange, with spin. DFT starts from a learned potential's guess (PET-MAD or PET-OMat) where that lies near the starting structure, and from the starting structure too where the guess goes far. A few collinear magnetic orders are tried wherever a moment survives, and the relaxation keeps the starting symmetry unless such an order lowers it. All this is at 0 K, for perfectly ordered crystals, without zero-point energy, spin–orbit coupling, a Hubbard U or long-range dispersion forces. Here r²SCAN relaxes each crystal first and searches its magnetic orders. r²SCANh then relaxes it again on a coarser k-mesh, and its energy is corrected to the usual mesh by the change that r²SCAN shows between the two. That leaves an error of about 2 meV per atom in an insulator, and up to 20 in a metal. Where both functionals give a crystal no moments and a gap of over 0.15 eV, and r²SCAN shows that the coarser mesh displaces its structure, that is corrected in the same way.", "caveats": ["Spin–orbit coupling, which is left out, may narrow this gap. In our tests on 202 insulators with thallium, pooled over methods from PBE and r²SCAN to hybrids and G₀W₀, it took 0.15 eV off the gap in the median, and up to 1.0."]}, "values": {"volume_Å3_per_atom": 28.01, "density_g_per_cm3": 5.78, "formation_energy_eV_per_atom": -0.423, "band_gap_eV": 2.22, "least_direct_gap_eV": 2.24, "magnetic_order": "none"}, "structure": {"cell": {"a": 6.257, "b": 6.466, "c": 11.845, "alpha": 101.04, "beta": 97.61, "gamma": 104.01}, "sites": [["Tl", "2i", 0.0621, 0.3063, 0.1624], ["Tl", "2i", 0.4026, 0.7193, 0.5862], ["Sb", "2i", 0.0949, 0.2068, 0.6563], ["Sb", "2i", 0.4747, 0.7917, 0.095], ["S", "2i", 0.0853, 0.1805, 0.4055], ["S", "2i", 0.1296, 0.2047, 0.8792], ["S", "2i", 0.488, 0.8187, 0.8634], ["S", "2i", 0.5088, 0.7871, 0.3254]], "relaxed_in": "r²SCANh", "starting_structure": "a measured one from the Crystallography Open Database", "before_relaxation": {"space_group": "P-1", "cell": {"a": 6.123, "b": 6.293, "c": 11.838, "alpha": 101.34, "beta": 98.39, "gamma": 103.21}, "sites": [["Tl", "2i", 0.0616, 0.3084, 0.1619], ["Tl", "2i", 0.3944, 0.7154, 0.582], ["Sb", "2i", 0.0961, 0.2163, 0.6583], ["Sb", "2i", 0.4641, 0.7844, 0.093], ["S", "2i", 0.088, 0.18, 0.4044], ["S", "2i", 0.132, 0.221, 0.8806], ["S", "2i", 0.485, 0.811, 0.8603], ["S", "2i", 0.499, 0.778, 0.3231]]}}, "measured": ["Measured at an unlisted temperature: a = 6.123 Å, b = 6.293 Å, c = 11.838 Å, α = 101.34°, β = 98.39° and γ = 103.21° (Rey et al., Acta Crystallographica C, 1983; COD 9007704). The relaxed volume is 5.1% larger. In the measured cell, the relaxed fractional coordinates put every atom within 0.10 Å of its measured place."], "notes_on_the_results": {"notes": ["Relaxed TlSbS₂: space group P-1, 16 atoms in the primitive cell, 28.01 Å³ per atom, 5.78 g/cm³", "Neighbours: Tl1 has 7 S at 3.13 to 3.74 Å. Tl2 has 6 S at 3.05 to 3.65 Å, 1 Sb at 3.71 Å and 1 Tl at 3.72 Å [1 more S at 3.76 Å]. Sb1 has 4 S at 2.41 to 2.93 Å, 1 Tl at 3.71 Å and 1 Sb at 3.72 Å [SbS₄, with angles of 84 to 174°]. Sb2 has 4 S at 2.42 to 2.79 Å [SbS₄, all to one side, with angles of 86 to 174°]. S1 has 2 Sb at 2.41 and 2.93 Å and 4 Tl at 3.10 to 3.65 Å. S2 and S4 have 2 Sb at 2.45 to 2.72 Å (92 to 94° apart) and 3 Tl at 3.05 to 3.74 Å. S3 has 2 Sb at 2.42 and 2.79 Å (94° apart) and 3 Tl (1 at 3.15, 1 at 3.17 and 1 at 3.30 Å).", "The strongest bonds, judged by their lengths, form layers, and the shortest contact between those is Tl–S at 3.64 Å.", "DFT ends in this structure both from the starting structure and from a learned potential's guess.", "Formation energy: −0.423 eV per atom, from hcp Tl (space group P6_3/mmc), rhombohedral Sb (space group R-3m) and orthorhombic S₈ (space group Fddd).", "Magnetism: no moments.", "r²SCAN had relaxed the crystal to 27.96 Å³ per atom.", "Band gap (r²SCANh): 2.22 eV, indirect, from a point near k = (−0.43, 0.17, 0.15) to a point near k = (0.41, −0.37, 0.23). At their nearest, the two edges' k-points lie 0.26 Å⁻¹ apart. The least direct gap is 2.24 eV, at a point near k = (−0.43, 0.14, 0.19). Spin–orbit coupling, which is left out, may narrow this gap. In our tests on 202 insulators with thallium, pooled over methods from PBE and r²SCAN to hybrids and G₀W₀, it took 0.15 eV off the gap in the median, and up to 1.0. On this structure r²SCAN's gap is 1.75 eV, and its least direct gap is 1.78 eV. Here k is in the reciprocal axes of the conventional cell."]}, "run_times": {"this_calculation": ["r²SCAN single point, 3 runs (16 atoms): from 10 s to 17 s (both of those: 24 k-points, spin-polarised) on 16 vCPUs (AMD EPYC), summing to 38 s.", "r²SCAN single point (16 atoms, 18 k-points): 13 s on 4 vCPUs (Intel Xeon).", "r²SCAN relaxation, 4 runs (16 atoms): from 19 s (18 k-points, 6 steps) to 42 s (24 k-points, 14 steps) on 16 vCPUs, summing to 2.0 min.", "r²SCANh relaxation (16 atoms, 18 k-points, 8 steps): 8.9 min on 16 vCPUs (AMD EPYC).", "r²SCAN single point with band energies, 3 runs (16 atoms, 24 k-points): from 9 s (bands at 75 k-points) to 14 s (bands at 60 k-points) on 16 vCPUs, summing to 36 s.", "r²SCANh single point with band energies (16 atoms, 24 k-points, bands at 6 k-points): 92 s on 32 vCPUs (AMD EPYC).", "Together these used 4.1 vCPU-hours."]}}